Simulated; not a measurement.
{"formula": "LiTi2O4", "space_group": "C2/m", "property": "relaxed structure and formation energy", "method": {"name": "r²SCAN+U (U = 1.4 eV on Ti)", "program": "dft", "known_error": "On oxides and halides with a U in our tests, it missed measured formation enthalpies by 0.03 eV per atom and volumes by 1% on average. Its competing phases and elements may have used any of our builds. Put on one zero, their energies agreed within 0.13 meV per atom in nine of ten, but about one magnetic run in fifty ended in another state."}, "notes": ["A learned potential took the relaxation's first steps, and DFT finished it. No distortion of lower symmetry was looked for, except any that an order of spins or orbitals brings, so the crystal may be unstable against one.", "The hull is built from a list of measured and predicted phases of these elements, in the same method. Most of those were relaxed by a learned potential and then loosely by DFT, which in a few left the potential's cell as it was.", "The energies of the metals with a U, and of O₂, F₂ and Cl₂, each have a shift that is fitted to measured formation enthalpies.", "A label such as Ti1 counts that element's sites, in the structure's order.", "The formation energy is relative to bcc Li, Ti's fitted energy and O₂'s fitted energy.", "Its gap is called direct or indirect in the zone of the magnetic cell, which is twice as large as the crystal's primitive cell and folds its bands.", "In our tests on six oxides and oxyhalides of Ti or V with one d electron, the gap in r²SCAN with a U was 0.1 to 0.7 eV too narrow in three, but about 0.8 too wide in the three whose measured gaps are only 0.1 to 0.2 eV.", "r²SCAN+U can choose the wrong magnetic order, or give one to a crystal that really has none.", "A U can give moments to a compound with one d electron that really has none, as it does the metal SrVO₃, and VO₂, whose ions really pair."], "caution": "Some of these results are doubtful; see the notes after them.", "structure": {"cell": {"a": 12.029, "b": 4.004, "c": 6.531, "beta": 106.14}, "sites": [["Li", "4i", 0.0609, 0, 0.3549], ["Ti", "4i", 0.2877, 0, 0.7138], ["Ti", "4i", 0.3912, 0, 0.2906], ["O", "4i", 0.1118, 0, 0.6736], ["O", "4i", 0.234, 0, 0.3528], ["O", "4i", 0.352, 0, 1.004], ["O", "4i", 0.4423, 0, 0.6419]], "relaxed_in": "r²SCAN+U (U = 1.4 eV on Ti)", "before_relaxation": {"source": "a calculated one from the Materials Project", "space_group": "C2/m", "cell": {"a": 12.029, "b": 4.016, "c": 6.598, "beta": 107.12}, "sites": [["Li", "4i", 0.0571, 0, 0.3493], ["Ti", "4i", 0.2894, 0, 0.7146], ["Ti", "4i", 0.3865, 0, 0.2911], ["O", "4i", 0.1146, 0, 0.6735], ["O", "4i", 0.2268, 0, 0.3437], ["O", "4i", 0.3508, 0, 0.9993], ["O", "4i", 0.4397, 0, 0.6416]]}}, "values": {"formation_energy_eV_per_atom": -3.034, "energy_above_hull_meV_per_atom": 39, "band_gap_eV": 0.83, "gap_is_direct": false, "least_direct_gap_eV": 0.87, "density_g_per_cm3": 3.66, "volume_Å3_per_atom": 10.79, "magnetic_order": "antiferromagnetic", "kind_of_order_is_decided_in_this_method": true, "net_moment_μB_per_formula_unit": 0.0, "dimensions_of_bonding": 3, "is_polar": false, "nearest_neighbours_Å": {"Ti–O": 1.8, "Li–O": 2.0}, "neighbours": {"Li": "5 O (3 at 2.00, 1 at 2.03 and 1 at 2.09 Å) [LiO₅ square pyramid]", "Ti1": "6 O at 1.84 to 2.26 Å [TiO₆ octahedron, uneven bonds, angles 77 to 105°]", "Ti2": "6 O at 1.80 to 2.20 Å [TiO₆ octahedron, uneven bonds, angles 78 to 103°]", "O1": "2 Li at 2.00 and 2.03 Å and 3 Ti (2 at 2.02 and 1 at 2.06 Å)", "O2": "4 Ti (1 at 2.04, 2 at 2.05 and 1 at 2.26 Å) and 1 Li at 2.09 Å", "O3": "2 Ti at 1.80 and 1.84 Å (171° apart)", "O4": "3 Ti (1 at 1.93, 1 at 2.04 and 1 at 2.20 Å) and 2 Li at 2.00 Å"}, "shortest_distances_of_other_pairs_Å": {"Li–Li": 2.7, "Li–Ti": 2.81, "Ti–Ti": 2.93}, "lowest_mixture_of_other_formulas": [{"formula": "Ti3O5", "space_group": "Cmc2_1", "share_of_atoms": 0.571, "formation_energy_eV_per_atom": -3.22, "structure_is_from": "our own calculations"}, {"formula": "Li2TiO3", "space_group": "C2/c", "share_of_atoms": 0.429, "formation_energy_eV_per_atom": -2.877, "structure_is_from": "the Materials Project"}], "energy_above_that_mixture_meV_per_atom": 39}, "measured": ["Measured on LiTi2O4 (Fd-3m): volume 10.55 Å³/atom (diffraction)."], "notes_on_the_results": {"notes": ["Through its 5 O, Li shares edges with 1 Li and 7 Ti, and corners with 2 Li (Li–O–Li 177°) and 2 Ti. Through its 6 O, Ti1 shares edges with 3 Li and 5 Ti, and corners with 1 Li and 4 Ti (Ti–O–Ti 155 to 171°). Through its 6 O, Ti2 shares edges with 4 Li and 4 Ti, and corners with 1 Li and 4 Ti (Ti–O–Ti 155 to 171°).", "Another structure of this formula, one from the Materials Project in space group Imma, lies 39 meV per atom below the crystal. That structure has a formation energy of −3.073 eV per atom and 10.7 Å³ per atom, and is listed with 14 atoms in its primitive cell. On its own mesh of k-points, that structure's gap is 0.3 eV in r²SCAN+U (a full calculation may find another magnetic order, and a gap that differs by about 1 eV).", "The Ti₃O₅ in the mixture lies 24 meV per atom below a measured form, which is in space group C2/m (COD 2310725).", "Occupations of the d shells' natural orbitals, out of 1 for each spin, with U = 1.4 eV on Ti: Ti1, majority 0.80, 0.25, 0.21, 0.14 × 2 and minority 0.23, 0.20, 0.13 × 2, 0.10; Ti2, majority 0.29, 0.26, 0.25, 0.18, 0.17 and minority 0.28, 0.26, 0.22, 0.18, 0.16."]}, "run_times": {"relaxation_and_ground_state": ["r²SCAN+U single point, 7 runs (14 atoms): from 8 s (135 k-points, light settings) to 28 s (72 k-points, spin-polarised) on 4 vCPUs (AMD EPYC), summing to 2.2 min.", "r²SCAN+U single point, 15 runs (spin-polarised): from 8 s (14 atoms, 135 k-points, light settings) to 34 s (28 atoms, 60 k-points, light settings) on 16 vCPUs (AMD EPYC), summing to 4.5 min.", "r²SCAN+U search for the lowest filling of the orbitals (14 atoms, 16 k-points, spin-polarised, light settings): 18 s on 4 vCPUs (AMD EPYC).", "r²SCAN+U relaxation, 4 runs: from 9 s (14 atoms, 135 k-points, 7 steps) to 47 s (14 atoms, 288 k-points, spin-polarised, 13 steps) on 16 vCPUs (AMD EPYC), summing to 1.9 min.", "r²SCAN+U single point, 2 runs (spin-polarised): 20 s (28 atoms, 64 k-points, light settings) and 27 s (14 atoms, 240 k-points) on 16 vCPUs (AMD EPYC).", "r²SCAN+U single point with band energies, 3 runs (28 atoms, 150 k-points, spin-polarised): from 33 s (bands at 60 k-points) to 56 s (bands at 278 k-points) on 16 vCPUs (AMD EPYC), summing to 2.1 min.", "Together these used 2.6 vCPU-hours."]}}